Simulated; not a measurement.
{"formula": "K3CuCl5", "space_group": "I422", "property": "relaxed structure and formation energy", "method": {"name": "r²SCAN+U+rVV10 (U = 3 eV on Cu)", "program": "dft", "known_error": "On oxides, oxysalts and halides of mono- and divalent Cu in our tests, each left out of the fit of its elements' energies, it missed measured formation enthalpies by 0.02 eV per atom on average. Its competing phases and elements may have used any of our builds. Put on one zero, their energies agreed within 0.13 meV per atom in nine of ten, but about one magnetic run in fifty ended in another state."}, "notes": ["A learned potential took the relaxation's first steps, and DFT finished it. No distortion of lower symmetry was looked for, except any that an order of spins or orbitals brings, so the crystal may be unstable against one.", "The hull is built from a list of measured and predicted phases of these elements, in the same method. Most of those were relaxed by a learned potential and then loosely by DFT, which in a few left the potential's cell as it was.", "The energies of the metals with a U, and of O₂, F₂ and Cl₂, each have a shift that is fitted to measured formation enthalpies.", "A label such as K1 counts that element's sites, in the structure's order.", "The formation energy is relative to bcc K, Cu's fitted energy and Cl₂'s fitted energy.", "In our tests on five chlorides and bromides, the gap in r²SCAN with a U was up to 1.5 eV too narrow.", "r²SCAN+U+rVV10 can choose the wrong magnetic order, or give one to a crystal that really has none.", "With a U, an order of the d orbitals can distort a crystal far more than it really does."], "caution": "Some of these results are doubtful; see the notes after them.", "structure": {"cell": {"a": 8.246, "c": 14.232}, "sites": [["K", "2a", 0, 0, 0], ["K", "2b", 0, 0, 0.5], ["K", "8j", 0.1644, 0.6644, 0.25], ["Cu", "4c", 0, 0.5, 0], ["Cl", "4e", 0, 0, 0.281], ["Cl", "16k", 0.1188, 0.3319, 0.1021]], "relaxed_in": "r²SCAN+U+rVV10 (U = 3 eV on Cu)", "before_relaxation": {"source": "a calculated one from the Alexandria database", "space_group": "I4/mcm", "cell": {"a": 8.554, "c": 14.249}, "sites": [["K", "4a", 0, 0, 0.25], ["K", "8h", 0.1632, 0.6632, 0], ["Cu", "4b", 0, 0.5, 0.25], ["Cl", "4c", 0, 0, 0], ["Cl", "16l", 0.1425, 0.6425, 0.3524]]}}, "values": {"formation_energy_eV_per_atom": -1.729, "energy_above_hull_meV_per_atom": 26, "band_gap_eV": 1.09, "gap_is_direct": false, "least_direct_gap_eV": 1.12, "density_g_per_cm3": 2.46, "volume_Å3_per_atom": 26.88, "magnetic_order": "ferromagnetic", "kind_of_order_is_decided_in_this_method": false, "net_moment_μB_per_formula_unit": 1.0, "dimensions_of_bonding": 3, "is_polar": false, "nearest_neighbours_Å": {"Cu–Cl": 2.23, "K–Cl": 3.09}, "neighbours": {"K1": "8 Cl at 3.25 Å", "K2": "10 Cl (2 at 3.12 and 8 at 3.73 Å, the nearest two 180° apart)", "K3": "8 Cl at 3.09 to 3.48 Å", "Cu": "4 Cl at 2.23 Å [CuCl₄, with angles of 99, 103 and 128°]", "Cl1": "5 K (4 at 3.11 and 1 at 3.12 Å)", "Cl2": "1 Cu at 2.23 Å and 5 K at 3.09 to 3.73 Å"}, "shortest_distances_of_other_pairs_Å": {"K–K": 3.83}, "lowest_mixture_of_other_formulas": [{"formula": "KCuCl3", "space_group": "P2_1/c", "share_of_atoms": 0.556, "formation_energy_eV_per_atom": -1.373, "structure_is_from": "the Materials Project"}, {"formula": "KCl", "space_group": "Fm-3m", "share_of_atoms": 0.444, "formation_energy_eV_per_atom": -2.232, "structure_is_from": "the Materials Project"}], "energy_above_that_mixture_meV_per_atom": 26}, "notes_on_the_results": {"notes": ["The lowest orders that were compared lie within 1 meV per magnetic atom of each other, so in this method the crystal would order only below about 10 K, if at all, unless other pairs of spins couple more strongly.", "The crystal's relaxation moved far from the starting structure.", "The crystal's relaxation began in space group I4/mcm with 18 atoms in the primitive cell, and didn't keep that symmetry.", "No other structure of this formula was found to lie lower.", "The magnetic order is undecided, since the lowest states are too close to rank with confidence.", "Occupations of the d shells' natural orbitals, out of 1 for each spin, with U = 3 eV on Cu: Cu, majority 1.00 × 4, 0.99 and minority 1.00 × 4, 0.43.", "The electrons with a U may settle in several states, and this is the lowest that a search found in this cell. The orbitals with a U have less symmetry than the starting structure, and the atoms were free to follow.", "The band gap is indirect, from the zone-boundary point k = (0, 0, 1) to the zone-boundary point k = (0.5, 0.5, 0.5). Both edges of the gap belong to the minority spin. The least direct gap within one spin lies at the zone-boundary point k = (0, 0, 1). Here k is in the reciprocal axes of the conventional cell."]}, "run_times": {"relaxation_and_ground_state": ["The learned potential PET-MAD, first guess at the structure, which DFT may not use (18 atoms): 11 s on 4 vCPUs (AMD EPYC).", "r²SCAN+U+rVV10 single point (18 atoms, 3×3×3 k-mesh, spin-polarised): 55 s on 4 vCPUs (AMD EPYC).", "r²SCAN+U+rVV10 search for the lowest filling of the orbitals, 3 runs (18 atoms, spin-polarised, light settings): from 25 s (9 k-points) to 3.6 min (2×2×2 k-mesh) on 4 vCPUs, summing to 4.8 min.", "r²SCAN+U+rVV10 single point, 12 runs (18 atoms): from 14 s to 59 s (both of those: 3×3×3 k-mesh, spin-polarised) on 4 vCPUs, summing to 6.2 min.", "r²SCAN+U+rVV10 single point, 9 runs (spin-polarised): from 12 s (36 atoms, 16 k-points, light settings) to 2.5 min (36 atoms, 64 k-points) on 16 vCPUs (Intel Xeon), summing to 5.3 min.", "r²SCAN+U+rVV10 relaxation, 2 runs (18 atoms, spin-polarised): 17 s (3×3×3 k-mesh, 2 steps) and 36 s (75 k-points, 6 steps) on 16 vCPUs (Intel Xeon).", "r²SCAN+U+rVV10 single point with band energies, 3 runs (18 atoms, 128 k-points, spin-polarised): from 24 s (bands at 11 k-points) to 41 s (bands at 23 k-points) on 16 vCPUs (Intel Xeon), summing to 1.8 min.", "Together these used 2.9 vCPU-hours."]}}